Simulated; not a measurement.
{"formula": "ScPd2Pb", "space_group": "Fm-3m", "property": "relaxed structure and formation energy", "method": {"name": "r²SCAN", "program": "our DFT code", "known_error": "On alloys and other crystals with few anions or none in our tests, it missed measured formation enthalpies by 0.05 eV per atom and volumes by 1.5% on average. Its competing phases and elements may have used one too. Put on one zero, their energies agreed within 0.13 meV per atom in nine of ten, but about one magnetic run in fifty ended in another state."}, "notes": ["A learned potential took the relaxation's first steps, and DFT finished it. No distortion of lower symmetry was looked for, except any that an order of spins or orbitals brings, so the crystal may be unstable against one.", "The values with spin–orbit coupling rest on a further run, with no atom moved. All the others leave it out. In our tests on six compounds, our DFT code and VASP differed by 0.01 eV per atom on average in the coupling's effect on the formation energy.", "The hull is built from a list of measured and predicted phases of these elements, in the same method. Most of those were relaxed by a learned potential and then loosely by DFT, which in a few left the potential's cell as it was.", "In our tests the cohesive energies of 22 transition metals missed by 0.4 eV per atom on average, and a compound carries its elements' errors in proportion.", "Without spin–orbit coupling, which lowers free atoms of Tl, Pb, Bi and Po, the cohesive energy is too high.", "The states at the Fermi level are averaged over about 0.1 eV.", "The formation energy is relative to hcp Sc (ferromagnetic in r²SCAN, unlike the real metal; the moments lower it by about 40 meV per atom), fcc Pd (ferromagnetic in r²SCAN, unlike the real metal; the moments lower it by about 10 meV per atom) and fcc Pb.", "Our list of phases has no other structure of this formula, so none was compared.", "The relaxed crystal is itself among the listed phases, one from the Materials Project."], "structure": {"cell": {"a": 6.638}, "sites": [["Sc", "4a", 0, 0, 0], ["Pd", "8c", 0.25, 0.25, 0.25], ["Pb", "4b", 0.5, 0.5, 0.5]], "relaxed_in": "r²SCAN", "before_relaxation": {"source": "a calculated one from the Materials Cloud three-dimensional crystals database, as copied in the data set Massive Atomic Diversity", "space_group": "Fm-3m", "cell": {"a": 6.585}, "sites": [["Sc", "4a", 0, 0, 0], ["Pd", "8c", 0.25, 0.25, 0.25], ["Pb", "4b", 0.5, 0.5, 0.5]]}}, "values": {"formation_energy_eV_per_atom": -0.695, "energy_above_hull_meV_per_atom": 9, "cohesive_energy_eV_per_atom": 4.46, "band_gap_eV": 0.0, "states_at_fermi_level_per_eV_per_atom": 0.44, "unenhanced_sommerfeld_coefficient_mJ_per_K2_per_mol_of_atoms": 1.04, "density_g_per_cm3": 10.56, "volume_Å3_per_atom": 18.28, "magnetic_order": "none", "formation_energy_with_spin_orbit_eV_per_atom": -0.68, "band_gap_with_spin_orbit_eV": 0.0, "states_at_fermi_level_with_spin_orbit_per_eV_per_atom": 0.45, "dimensions_of_bonding": 3, "is_polar": false, "nearest_neighbours_Å": {"Pd–Pb": 2.87, "Sc–Pd": 2.87}, "neighbours": {"Sc": "8 Pd at 2.87 Å and 6 Pb at 3.32 Å", "Pd": "4 Pb at 2.87 Å, 4 Sc at 2.87 Å and 6 Pd at 3.32 Å", "Pb": "8 Pd at 2.87 Å and 6 Sc at 3.32 Å"}, "lowest_mixture_of_other_formulas": [{"formula": "Sc3Pd4Pb3", "space_group": "P3m1", "share_of_atoms": 0.441, "formation_energy_eV_per_atom": -0.706, "structure_is_from": "our own calculations"}, {"formula": "Sc2Pd5", "space_group": "Pnma", "share_of_atoms": 0.412, "formation_energy_eV_per_atom": -0.899, "structure_is_by_analogy": true}, {"formula": "PdPb4", "space_group": "P4/nbm", "share_of_atoms": 0.147, "formation_energy_eV_per_atom": -0.153, "structure_is_by_analogy": true}], "energy_above_that_mixture_meV_per_atom": 9}, "notes_on_the_results": {"notes": ["No lower state came from starting with parallel or opposed spins."]}, "run_times": {"relaxation_and_ground_state": ["Our DFT code, r²SCAN single point, 8 runs: from 4 s (4 atoms, 432 k-points, spin-polarised, light settings) to 13 s (8 atoms, 256 k-points, spin-polarised, light settings) on 4 vCPUs (AMD EPYC), summing to 51 s.", "Our DFT code, r²SCAN relaxation, 2 runs (4 atoms, 4 steps): 5 s (8×8×8 k-mesh) and 10 s (14×14×14 k-mesh) on 4 vCPUs (AMD EPYC).", "Our DFT code, r²SCAN single point with band energies (4 atoms, 9×9×9 k-mesh, bands at 108 k-points): 9 s on 4 vCPUs (AMD EPYC).", "Our DFT code, r²SCAN single point with density of states (4 atoms, 12×12×12 k-mesh): 9 s on 4 vCPUs (AMD EPYC).", "Our DFT code, r²SCAN+SOC single point with density of states (4 atoms, 12×12×12 k-mesh): 11 s on 16 vCPUs (Intel Xeon).", "Together these used 8.5 vCPU-minutes."]}}